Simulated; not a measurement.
{"material": "amorphous P₀.₈Ta₀.₂O₂.₅ on 4H-SiC", "family": "amorphous insulators on GaN and silicon carbide", "design": {"channel": "4H-SiC", "host": "P", "guest": "Ta", "share": 0.2, "nitrogen": 0}, "what": "band alignment of amorphous P₀.₈Ta₀.₂O₂.₅ on 4H-SiC(0001)", "method": "The line-up is the mean of 10 stacks in r²SCAN, and the insulator's edges are the median of 6 vibrating cells in dielectric-dependent PBE0. All were quenched with the learned potential PET-MAD. The channel's edges are HSE06's, with spin–orbit coupling. The code is our DFT code, but for the channel's lattice and spin–orbit shift and the permittivity, which are VASP's. The interfaces are abrupt, with no interlayer. A stack has a gap if r²SCAN gives it over 0.3 eV at its one k-point. The others are averaged in, and the barriers are unsound if they are the majority. The optical permittivity is from r²SCAN in VASP.", "check_against_measurements": {"summary": "Barriers for holes were compared with 18 photoemission values from three groups, mostly of simple oxides on GaN. A change of insulator within one group's values was 0.63 eV off, against 1.03 eV for predicting no change, but among the metal oxides alone it was hardly better than predicting no change. Barriers for electrons failed the same check (1.6 eV off, no better than no change), and oxynitrides, the interface's own dipole and the other properties are unchecked.", "properties": {"barrier for holes": {"bar": "missed, with an error in a change of 0.63 eV, where 0.5 was allowed and predicting no change gives 1.03", "least_change_taken_as_resolved": "0.65 eV"}}, "failed": {"barrier for electrons": "an error in a change of 1.63 eV, against a bar of 0.50 and 1.60 for predicting no change"}}, "known_limit": "Against 12 measured cases on GaN and SiC, ten of this method's conduction edges were within about 0.8 eV, as often high as low. MgO's was about 3 eV too low, and that of an oxide of Al and Ti 1.5 eV too high. So a change in the barrier for electrons between insulators was no better than predicting none.", "caveats": ["By our own rule, a cell is partly crystallised if its cations' strongest Bragg peak is over half a perfect crystal's. Glassy ones have 0.15 to 0.4 of it, and some lie between.", "The hybrid's gaps of these glasses can miss those of real films by about 2 eV either way. Silica's is 9.9 eV against a measured 8.9 (Afanas'ev and Stesmans, 2000), and MgO's barriers on GaN are 2.3 eV for holes and 0.1 for electrons, against a measured 1.2 and 2.8 (Supardan and colleagues, 2019)."], "percent_of_stacks_with_a_gap": 80.0, "channel_gap_ev": 3.137, "values": {"electron_barrier_ev": 3.028, "hole_barrier_ev": 1.197, "insulator_gap_ev": 7.362, "density_g_cm3": 2.806, "optical_permittivity": 2.227}, "standard_errors_of_sampling": {"electron_barrier_ev": 0.251, "hole_barrier_ev": 0.191, "insulator_gap_ev": 0.316, "density_g_cm3": 0.081, "optical_permittivity": 0.051}, "partly_crystallised_but_counted_with_the_rest": {"stacks": "0 of 10", "cells_of_the_glass": "0 of 6"}, "definitions": "The barrier for holes is the channel's valence edge less the insulator's, and that for electrons is the insulator's conduction edge less the channel's. By our own rule, the glass's valence edge passes over one filled level for every 20 anions, which in oxides usually puts it 0.2 to 0.7 eV under the highest, and with nitrogen can put it further. Its conduction edge passes over up to as many empty levels that are spread over fewer than ten atoms.", "run_times": ["r²SCAN and HSE06 on the channel's crystal in our DFT code (8 atoms): 8 s on 16 vCPUs (Intel Xeon).", "melt, quench and vibrations of the glass with PET-MAD, 6 runs (105 atoms): 1,913 to 1,965 s each on 4 vCPUs (AMD EPYC).", "r²SCAN relaxation of the glass in our DFT code, 6 runs (105 atoms): 298 to 914 s each on 16 vCPUs (AMD EPYC, Intel Xeon).", "levels of the glass in our DFT code, once with HSE06 and twice with dielectric-dependent PBE0, 6 runs (105 atoms): 235 to 437 s each on 16 vCPUs (AMD EPYC, Intel Xeon).", "melt and quench of the insulator on the channel with PET-MAD, 10 runs (285 atoms): 1,349 to 1,845 s each on 16 vCPUs (AMD EPYC).", "r²SCAN relaxation of the stack in our DFT code, 10 runs (381 atoms): 317 to 1,799 s each on 16 vCPUs (Intel Xeon)."]}